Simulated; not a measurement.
{"material": "BaTiO₃/NaNbO₃ on DyScO₃(001)", "family": "junctions of perovskite oxides", "design": {"substrate": "DyScO3", "face": "001", "first": "BaTiO3", "second": "NaNbO3"}, "junction": "BaTiO₃/NaNbO₃ on DyScO₃(001)", "structure": "perovskite", "substrate": "DyScO₃", "face": "(001)", "method": {"program": "dft", "version": "0.2.0 for most permittivities and relaxations of superlattices", "settings": "PAW at 520 eV. Each layer is relaxed in r²SCAN as a strained bulk crystal. Its band edges are those of a dielectric-dependent hybrid, which is PBE0 with its share of exact exchange set once to the inverse of the layer's electronic permittivity in r²SCAN. r²SCAN adds the shifts from a finer k-mesh and from spin–orbit coupling. The potentials at the atoms of an r²SCAN superlattice line up the two layers, whose middles are held while the interfaces relax, and the barriers are the mean of its two interfaces'."}, "check_against_measurements": {"summary": "The barrier for holes was compared with five measured junctions (Schafranek et al., 2011; Treske et al., 2015; Baniecki et al., 2017; Kim et al., 2019; Hoffmann et al., 2026), which are too few for a verdict. Two of the five are photoemission values that their authors think 0.3 and 0.4 eV too small, and two more junctions were left out since laboratories disagree. Its mean error was 0.58 eV in a value, more than the measured values' mean size of 0.34 eV, and 0.43 eV in a change between two junctions, which beats predicting no change (0.73 eV) only through one of the five. Two barriers calculated as 1.1 eV were measured as 0.16 and 0.30 eV, and one calculated as −0.54 eV as 0.15 eV. HSE06, which hadn't been chosen beforehand, did better on the same five, with 0.37 eV in a value and 0.16 eV in a change. The barrier for electrons did worse than predicting no change, with a mean error of 1.2 eV on six junctions, whose values were derived from valence offsets and gaps, or from tunnelling fits that their authors call underestimates (Kim et al., 2017 and 2019; Cho et al., 2021). Alloys and the gaps are unchecked.", "properties": {"barrier for holes": {"bar": "missed, with too few cases, an error in a change of 0.43 eV, against a bar of 0.35 and 0.73 for predicting no change, and an error in a value of 0.58 eV, against a bar of 0.17", "least_change_taken_as_resolved": "0.75 eV"}}, "failed": {"barrier for electrons": "an error in a change of 0.83 eV, against a bar of 0.13 and 0.27 for predicting no change"}}, "warnings": "An alloy is one small ordered cell, the interfaces are undoped, and the atoms don't vibrate. Whether a layer could be grown, or would relax its strain, separate or take another structure, is untested. Each bulk layer keeps a centre of inversion, so a ferroelectric is calculated unpolarised. The superlattice's free planes can polarise. In five junctions with a titanate, barring their moves in the plane changed the r²SCAN line-up by up to 0.05 eV. Relaxed in the DFT code's r²SCAN, eleven alloys' lattice constants lay from 0.1% below to 0.8% above the interpolated ones, so an alloy's strains can be out by that much. Two B cations in equal amounts are in rock-salt order, whose gap may be far from a random alloy's. The layers share an AO plane at one interface and a BO₂ plane at the other, and the barriers are the mean of the two. Those planes leave no charge even where the cations' valences differ, so any electron gas is left out.", "definitions": "The barrier for electrons is the second layer's conduction edge less the first's, and that for holes is the first's valence edge less the second's. Of the four methods, the last is the result, and the only one that the check against measurements speaks of. The substrate only sets the lattice in the plane. Strain is positive under tension, against a lattice that in an alloy is interpolated linearly between calculated ones.", "barriers_from_the_first_layer_into_the_second_eV": {"r²SCAN": {"electrons": -0.112, "holes": 0.273}, "HSE06": {"electrons": -0.24, "holes": 0.244}, "dielectric-dependent hybrid": {"electrons": -0.155, "holes": 0.316}, "that hybrid with spin–orbit coupling": {"electrons": -0.157, "holes": 0.318}}, "calculated_alignment": "staggered (type II)", "layers": [{"material": "BaTiO₃", "is_an_ordered_model_of_an_alloy": false, "strains_along_the_cell_vectors_in_the_plane_percent": [-1.45, -1.45], "principal_strains_in_the_plane_percent": [-1.45, -1.45], "strain_along_the_growth_percent": 1.09, "mean_bonds_A": {"Ti–O": 1.985}, "mean_B_O_B_angles_degrees": {"in the plane": 180.0, "across the plane": 180.0}, "electronic_permittivity_r2scan": 6.02, "share_of_exact_exchange": 0.166, "orbitals_of_the_edges_r2scan": {"valence": {"O 2p": 1.0}, "conduction": {"Ti 3d": 1.0}}, "gap_eV": {"r²SCAN": 2.164, "HSE06": 3.224, "dielectric-dependent hybrid": 3.209, "that hybrid with spin–orbit coupling": 3.198}, "structure_before_relaxing_A": {"symbols": ["O", "O", "O", "O", "O", "O", "O", "O", "O", "O", "O", "O", "Ti", "Ti", "Ti", "Ti", "Ba", "Ba", "Ba", "Ba"], "cell": [[5.567, 0.0, 0.0], [0.0, 5.567, 0.0], [0.0, 0.0, 8.05839]], "positions": [[1.252575, 1.530925, -0.201482], [4.036075, 1.252575, 0.201482], [1.530925, 4.314425, -0.201482], [4.314425, 4.036075, 0.201482], [0.278319, 0.0, 2.014597], [2.505181, 2.7835, 2.014597], [1.252575, 1.530925, 4.230677], [4.036075, 1.252575, 3.827713], [1.530925, 4.314425, 4.230677], [4.314425, 4.036075, 3.827713], [-0.278319, 0.0, 6.043792], [3.061819, 2.7835, 6.043792], [0.0, 0.0, 0.0], [2.7835, 2.7835, 0.0], [0.0, 0.0, 4.029195], [2.7835, 2.7835, 4.029195], [2.7835, 0.0, 2.014597], [0.0, 2.7835, 2.014597], [2.7835, 0.0, 6.043792], [0.0, 2.7835, 6.043792]]}, "structure_after_relaxing_A": {"symbols": ["O", "O", "O", "O", "O", "O", "O", "O", "O", "O", "O", "O", "Ti", "Ti", "Ti", "Ti", "Ba", "Ba", "Ba", "Ba"], "cell": [[5.567, 0.0, 0.0], [0.0, 5.567, 0.0], [0.0, 0.0, 8.074973]], "positions": [[1.391742, 1.391782, 8.074937], [4.175242, 1.391718, 3.6e-05], [1.391758, 4.175282, 8.074937], [4.175258, 4.175218, 3.6e-05], [3e-06, 4e-06, 2.018743], [2.783497, 2.783504, 2.018743], [1.391742, 1.391782, 4.037522], [4.175242, 1.391718, 4.037451], [1.391758, 4.175282, 4.037522], [4.175258, 4.175218, 4.037451], [5.566997, -4e-06, 6.056229], [2.783503, 2.783496, 6.056229], [0.0, 0.0, 0.0], [2.7835, 2.7835, 0.0], [0.0, 0.0, 4.037486], [2.7835, 2.7835, 4.037486], [2.78347, -1e-06, 2.018743], [3e-05, 2.783499, 2.018743], [2.78353, 1e-06, 6.056229], [-3e-05, 2.783501, 6.056229]]}}, {"material": "NaNbO₃", "is_an_ordered_model_of_an_alloy": false, "strains_along_the_cell_vectors_in_the_plane_percent": [1.37, 1.37], "principal_strains_in_the_plane_percent": [1.37, 1.37], "strain_along_the_growth_percent": -0.34, "mean_bonds_A": {"Nb–O": 1.991}, "mean_B_O_B_angles_degrees": {"in the plane": 160.3, "across the plane": 156.5}, "electronic_permittivity_r2scan": 5.59, "share_of_exact_exchange": 0.179, "orbitals_of_the_edges_r2scan": {"valence": {"O 2p": 0.997}, "conduction": {"O 2p": 0.011, "Nb 4d": 0.989}}, "gap_eV": {"r²SCAN": 2.325, "HSE06": 3.227, "dielectric-dependent hybrid": 3.37, "that hybrid with spin–orbit coupling": 3.358}, "structure_before_relaxing_A": {"symbols": ["O", "O", "O", "O", "O", "O", "O", "O", "O", "O", "O", "O", "Nb", "Nb", "Nb", "Nb", "Na", "Na", "Na", "Na"], "cell": [[5.567, 0.0, 0.0], [0.0, 5.567, 0.0], [0.0, 0.0, 7.704046]], "positions": [[1.252575, 1.530925, -0.192598], [4.036075, 1.252575, 0.192598], [1.530925, 4.314425, -0.192598], [4.314425, 4.036075, 0.192598], [0.278355, 0.0, 1.926012], [2.505145, 2.7835, 1.926012], [1.252575, 1.530925, 4.044621], [4.036075, 1.252575, 3.659425], [1.530925, 4.314425, 4.044621], [4.314425, 4.036075, 3.659425], [-0.278355, 0.0, 5.778035], [3.061855, 2.7835, 5.778035], [0.0, 0.0, 0.0], [2.7835, 2.7835, 0.0], [0.0, 0.0, 3.852023], [2.7835, 2.7835, 3.852023], [2.7835, 0.0, 1.926012], [0.0, 2.7835, 1.926012], [2.7835, 0.0, 5.778035], [0.0, 2.7835, 5.778035]]}, "structure_after_relaxing_A": {"symbols": ["O", "O", "O", "O", "O", "O", "O", "O", "O", "O", "O", "O", "Nb", "Nb", "Nb", "Nb", "Na", "Na", "Na", "Na"], "cell": [[5.567, 0.0, 0.0], [0.0, 5.567, 0.0], [0.0, 0.0, 7.740663]], "positions": [[1.254902, 1.52699, 7.457872], [4.038402, 1.25651, 0.282792], [1.528598, 4.31049, 7.457872], [4.312098, 4.04001, 0.282792], [0.398711, 0.05665, 1.935166], [2.384789, 2.84015, 1.935166], [1.254902, 1.52699, 4.153124], [4.038402, 1.25651, 3.58754], [1.528598, 4.31049, 4.153124], [4.312098, 4.04001, 3.58754], [5.168289, -0.05665, 5.805498], [3.182211, 2.72685, 5.805498], [0.0, 0.0, -0.0], [2.7835, 2.7835, -0.0], [0.0, -0.0, 3.870332], [2.7835, 2.7835, 3.870332], [2.817127, -0.10349, 1.935166], [-0.033627, 2.68001, 1.935166], [2.749873, 0.10349, 5.805498], [0.033627, 2.88699, 5.805498]]}}], "superlattice": {"thicknesses_A": {"BaTiO₃": 22.2, "NaNbO₃": 25.2}, "atoms_held": [1, 3, 6, 8, 11, 14, 17, 20, 23, 26, 29, 31, 34, 36, 39, 42, 45, 48, 51, 53, 56, 59, 63, 66, 70, 73, 76, 79, 82, 85, 89, 92, 95, 98, 102, 105, 108, 111, 115, 118], "structure_before_relaxing_A": {"symbols": ["O", "O", "O", "O", "O", "O", "O", "O", "O", "O", "O", "O", "O", "O", "O", "O", "O", "O", "O", "O", "O", "O", "O", "O", "O", "O", "O", "O", "O", "O", "O", "O", "O", "Ti", "Ti", "Ti", "Ti", "Ti", "Ti", "Ti", "Ti", "Ti", "Ti", "Ti", "Ba", "Ba", "Ba", "Ba", "Ba", "Ba", "Ba", "Ba", "Ba", "Ba", "Ba", "O", "O", "O", "O", "O", "O", "O", "O", "O", "O", "O", "O", "O", "O", "O", "O", "O", "O", "O", "O", "O", "O", "O", "O", "O", "O", "O", "O", "O", "O", "O", "O", "O", "O", "O", "O", "O", "O", "O", "Nb", "Nb", "Nb", "Nb", "Nb", "Nb", "Nb", "Nb", "Nb", "Nb", "Nb", "Nb", "Nb", "Na", "Na", "Na", "Na", "Na", "Na", "Na", "Na", "Na", "Na", "Na", "Na", "Na"], "cell": [[5.567, 0.0, 0.0], [0.0, 5.567, 0.0], [0.0, 0.0, 47.36333]], "positions": [[1.391742, 1.391782, 47.363295], [1.391742, 1.391782, 8.074937], [1.391742, 1.391782, 16.14991], [4.175242, 1.391718, 8.075009], [4.175242, 1.391718, 16.149982], [1.391758, 4.175282, 47.363295], [1.391758, 4.175282, 8.074937], [1.391758, 4.175282, 16.14991], [4.175258, 4.175218, 8.075009], [4.175258, 4.175218, 16.149982], [3e-06, 4e-06, 2.018743], [3e-06, 4e-06, 10.093716], [3e-06, 4e-06, 18.168689], [2.783497, 2.783504, 2.018743], [2.783497, 2.783504, 10.093716], [2.783497, 2.783504, 18.168689], [1.391742, 1.391782, 4.037522], [1.391742, 1.391782, 12.112495], [1.391742, 1.391782, 20.187468], [4.175242, 1.391718, 4.037451], [4.175242, 1.391718, 12.112424], [4.175242, 1.391718, 20.187397], [1.391758, 4.175282, 4.037522], [1.391758, 4.175282, 12.112495], [1.391758, 4.175282, 20.187468], [4.175258, 4.175218, 4.037451], [4.175258, 4.175218, 12.112424], [4.175258, 4.175218, 20.187397], [5.566997, 5.566996, 6.056229], [5.566997, 5.566996, 14.131202], [2.783503, 2.783496, 6.056229], [2.783503, 2.783496, 14.131202], [2.783503, 2.783496, 22.206175], [0.0, -0.0, 0.0], [0.0, -0.0, 8.074973], [0.0, -0.0, 16.149946], [2.7835, 2.7835, 8.074973], [2.7835, 2.7835, 16.149946], [0.0, -0.0, 4.037486], [0.0, -0.0, 12.112459], [0.0, -0.0, 20.187432], [2.7835, 2.7835, 4.037486], [2.7835, 2.7835, 12.112459], [2.7835, 2.7835, 20.187432], [2.78347, 5.566999, 2.018743], [2.78347, 5.566999, 10.093716], [2.78347, 5.566999, 18.168689], [3e-05, 2.783499, 2.018743], [3e-05, 2.783499, 10.093716], [3e-05, 2.783499, 18.168689], [2.78353, 1e-06, 6.056229], [2.78353, 1e-06, 14.131202], [5.56697, 2.783501, 6.056229], [5.56697, 2.783501, 14.131202], [5.56697, 2.783501, 22.206175], [1.254902, 1.52699, 23.85855], [1.254902, 1.52699, 31.599213], [1.254902, 1.52699, 39.339876], [4.038402, 1.25651, 24.424133], [4.038402, 1.25651, 32.164796], [4.038402, 1.25651, 39.905459], [4.038402, 1.25651, 0.282792], [1.528598, 4.31049, 23.85855], [1.528598, 4.31049, 31.599213], [1.528598, 4.31049, 39.339876], [4.312098, 4.04001, 24.424133], [4.312098, 4.04001, 32.164796], [4.312098, 4.04001, 39.905459], [4.312098, 4.04001, 0.282792], [0.398711, 0.05665, 26.076507], [0.398711, 0.05665, 33.81717], [0.398711, 0.05665, 41.557833], [2.384789, 2.84015, 26.076507], [2.384789, 2.84015, 33.81717], [2.384789, 2.84015, 41.557833], [1.254902, 1.52699, 28.294465], [1.254902, 1.52699, 36.035128], [1.254902, 1.52699, 43.775791], [4.038402, 1.25651, 27.728881], [4.038402, 1.25651, 35.469544], [4.038402, 1.25651, 43.210207], [1.528598, 4.31049, 28.294465], [1.528598, 4.31049, 36.035128], [1.528598, 4.31049, 43.775791], [4.312098, 4.04001, 27.728881], [4.312098, 4.04001, 35.469544], [4.312098, 4.04001, 43.210207], [5.168289, 5.51035, 22.206176], [5.168289, 5.51035, 29.946839], [5.168289, 5.51035, 37.687502], [5.168289, 5.51035, 45.428165], [3.182211, 2.72685, 29.946839], [3.182211, 2.72685, 37.687502], [3.182211, 2.72685, 45.428165], [0.0, 0.0, 24.141341], [0.0, 0.0, 31.882004], [0.0, 0.0, 39.622667], [2.7835, 2.7835, 24.141341], [2.7835, 2.7835, 31.882004], [2.7835, 2.7835, 39.622667], [2.7835, 2.7835, -0.0], [0.0, 0.0, 28.011673], [0.0, 0.0, 35.752336], [0.0, 0.0, 43.492999], [2.7835, 2.7835, 28.011673], [2.7835, 2.7835, 35.752336], [2.7835, 2.7835, 43.492999], [2.817127, 5.46351, 26.076507], [2.817127, 5.46351, 33.81717], [2.817127, 5.46351, 41.557833], [5.533373, 2.68001, 26.076507], [5.533373, 2.68001, 33.81717], [5.533373, 2.68001, 41.557833], [2.749873, 0.10349, 22.206176], [2.749873, 0.10349, 29.946839], [2.749873, 0.10349, 37.687502], [2.749873, 0.10349, 45.428165], [0.033627, 2.88699, 29.946839], [0.033627, 2.88699, 37.687502], [0.033627, 2.88699, 45.428165]]}, "structure_after_relaxing_A": {"symbols": ["O", "O", "O", "O", "O", "O", "O", "O", "O", "O", "O", "O", "O", "O", "O", "O", "O", "O", "O", "O", "O", "O", "O", "O", "O", "O", "O", "O", "O", "O", "O", "O", "O", "Ti", "Ti", "Ti", "Ti", "Ti", "Ti", "Ti", "Ti", "Ti", "Ti", "Ti", "Ba", "Ba", "Ba", "Ba", "Ba", "Ba", "Ba", "Ba", "Ba", "Ba", "Ba", "O", "O", "O", "O", "O", "O", "O", "O", "O", "O", "O", "O", "O", "O", "O", "O", "O", "O", "O", "O", "O", "O", "O", "O", "O", "O", "O", "O", "O", "O", "O", "O", "O", "O", "O", "O", "O", "O", "O", "Nb", "Nb", "Nb", "Nb", "Nb", "Nb", "Nb", "Nb", "Nb", "Nb", "Nb", "Nb", "Nb", "Na", "Na", "Na", "Na", "Na", "Na", "Na", "Na", "Na", "Na", "Na", "Na", "Na"], "cell": [[5.567, 0.0, 0.0], [0.0, 5.567, 0.0], [0.0, 0.0, 47.36333]], "positions": [[1.413435, 1.372517, 47.259992], [1.391742, 1.391782, 8.074937], [1.398314, 1.42705, 16.140252], [4.175242, 1.391718, 8.075009], [4.170799, 1.426555, 16.147344], [1.405855, 4.179763, 47.279584], [1.391758, 4.175282, 8.074937], [1.388358, 4.210184, 16.137616], [4.175258, 4.175218, 8.075009], [4.183026, 4.20979, 16.145399], [0.044063, -0.009084, 2.093043], [3e-06, 4e-06, 10.093716], [0.010576, -0.006926, 18.157215], [2.739897, 2.768876, 1.991732], [2.783497, 2.783504, 10.093716], [2.767463, 2.78587, 18.158139], [1.397035, 1.366786, 4.066593], [1.391742, 1.391782, 12.112495], [1.386308, 1.333468, 20.195185], [4.176835, 1.362694, 4.039139], [4.175242, 1.391718, 12.112424], [4.190482, 1.359389, 20.127824], [1.40548, 4.134276, 4.064283], [1.391758, 4.175282, 12.112495], [1.401717, 4.129472, 20.204398], [4.16498, 4.135517, 4.037365], [4.175258, 4.175218, 12.112424], [4.159198, 4.137766, 20.14843], [5.563096, 5.558432, 6.096058], [5.566997, 5.566996, 14.131202], [2.788444, 2.776414, 6.055342], [2.783503, 2.783496, 14.131202], [2.863337, 2.716089, 22.185587], [-0.09657, -0.034349, -0.10713], [0.0, 0.0, 8.074973], [-0.004122, -0.053749, 16.136279], [2.7835, 2.7835, 8.074973], [2.777014, 2.730998, 16.13751], [-0.008164, 0.044893, 3.998675], [0.0, 0.0, 12.112459], [-0.009936, 0.080493, 20.150012], [2.76653, 2.823977, 4.099639], [2.7835, 2.7835, 12.112459], [2.790653, 2.863732, 20.154155], [2.76898, 5.562422, 2.043299], [2.78347, 5.566999, 10.093716], [2.778945, 5.574534, 18.171321], [-0.016438, 2.78245, 2.048388], [3e-05, 2.783499, 10.093716], [-0.000683, 2.788754, 18.147346], [2.782378, 0.004669, 6.070134], [2.78353, 1e-06, 14.131202], [5.56314, 2.787165, 6.070398], [5.56697, 2.783501, 14.131202], [5.575703, 2.786746, 22.067184], [1.207052, 1.618214, 24.112829], [1.254902, 1.52699, 31.599213], [1.203071, 1.557381, 39.330677], [4.036716, 1.267767, 24.336957], [4.038402, 1.25651, 32.164796], [3.984299, 1.191774, 39.894788], [4.219873, 1.386859, 0.099166], [1.633081, 4.415586, 23.928868], [1.528598, 4.31049, 31.599213], [1.580498, 4.339785, 39.339912], [4.397701, 4.013717, 24.32049], [4.312098, 4.04001, 32.164796], [4.364355, 3.975382, 39.899164], [4.206043, 4.190554, 0.116957], [0.353907, 0.027421, 26.097349], [0.398711, 0.05665, 33.81717], [0.378653, 0.098473, 41.54511], [2.508174, 2.932891, 26.100146], [2.384789, 2.84015, 33.81717], [2.403288, 2.858345, 41.542287], [1.204829, 1.60122, 28.257739], [1.254902, 1.52699, 36.035128], [1.166795, 1.63405, 43.718729], [3.974917, 1.162617, 27.735811], [4.038402, 1.25651, 35.469544], [3.956896, 1.203853, 43.248848], [1.619626, 4.383037, 28.31694], [1.528598, 4.31049, 36.035128], [1.629671, 4.41824, 43.689714], [4.425579, 3.937444, 27.801517], [4.312098, 4.04001, 35.469544], [4.402167, 3.98667, 43.223851], [5.427935, 5.587955, 22.188687], [5.187677, 5.528509, 29.95821], [5.168289, 5.51035, 37.687502], [5.308632, 5.556732, 45.412299], [3.18659, 2.691113, 29.955849], [3.182211, 2.72685, 37.687502], [3.077162, 2.815941, 45.401081], [0.064735, -0.097929, 24.141431], [0.0, 0.0, 31.882004], [-0.023583, 0.142687, 39.611522], [2.784307, 2.68789, 24.1533], [2.7835, 2.7835, 31.882004], [2.812002, 2.923827, 39.605372], [2.733711, 2.756089, -0.049089], [-0.164481, -0.03475, 27.992426], [0.0, 0.0, 35.752336], [0.042497, -0.166717, 43.468358], [2.6328, 2.817745, 28.058108], [2.7835, 2.7835, 35.752336], [2.736658, 2.621412, 43.455258], [2.741166, 5.429896, 26.057711], [2.817127, 5.46351, 33.81717], [2.802267, 5.421221, 41.577343], [5.500529, 2.594287, 26.105323], [5.533373, 2.68001, 33.81717], [5.549463, 2.634053, 41.574015], [2.81665, 0.016084, 21.915296], [2.709173, 0.154736, 29.975258], [2.749873, 0.10349, 37.687502], [2.801163, -0.098864, 45.4874], [-0.02709, 2.873579, 29.968279], [0.033627, 2.88699, 37.687502], [-0.084103, 2.660809, 45.496638]]}}, "run_times": ["r²SCAN relaxation of a strained layer in the DFT code, 4 runs (20 atoms): 19 to 71 s each on 16 vCPUs (AMD EPYC).", "r²SCAN bands and permittivity of a strained layer in the DFT code, 2 runs (20 atoms): 41 to 49 s each on 16 vCPUs (AMD EPYC).", "r²SCAN, HSE06, dielectric-dependent hybrid and spin–orbit levels of a strained layer in the DFT code, 2 runs (20 atoms): 121 to 307 s each on 16 vCPUs (Intel Xeon).", "r²SCAN relaxation of the superlattice (120 atoms): 491 s on 16 vCPUs (Intel Xeon)."]}